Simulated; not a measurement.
{"formula": "Cr2B", "space_group": "I4/mcm", "property": "shifts of the vibrations at Γ with pressure", "method": {"name": "harmonic modes at Γ, from force constants by perturbation theory in r²SCAN, in cells with 2% less and more volume, with the shape and atoms relaxed", "program": "The DFT code, with our own scripts for the modes and their slopes", "known_error": "In our only test on a metal, Sb, the slope was nearly twice the measured one, while in 14 insulators without moments, half of 62 measured slopes, all under 10 cm⁻¹ per GPa, were met within 0.4."}, "notes": ["A Grüneisen parameter is −d ln ν/d ln V, and a slope is that times the frequency over the bulk modulus, both at zero pressure and 0 K.", "A line whose frequency is imaginary or zero is given no shift.", "A negative frequency is an imaginary one.", "The k-points can move a metal's low modes far: in our tests a denser mesh raised one by half in one metal, and made a large imaginary one real in another.", "The remaining notes are on the crystal's structure and ground state.", "A real form can lie above another if it is made at high pressure or temperature. DFT can also misrank two forms, as r²SCAN puts rutile above anatase, and hcp Co above bcc.", "r²SCAN puts the magnetic metals Cr, Fe and Co too low in energy beside many of their compounds, so one that has been made can seem unstable, most of all where that element is among its competing phases."], "caution": "Some of these results are doubtful; see the notes after them.", "values": {"highest_mode_slope_cm-1_per_GPa": null, "highest_mode_gruneisen_parameter": null, "least_gruneisen_parameter_of_modes_from_50_cm-1": null, "modes": [{"frequency_cm-1": -62, "symmetry": "A2g", "allowed_in": "neither Raman nor infrared", "gruneisen_parameter": null, "slope_cm-1_per_GPa": null, "kinetic_energy_and_motion": "B 52%, Cr 48%"}, {"frequency_cm-1": 275, "symmetry": "Eu", "allowed_in": "infrared", "gruneisen_parameter": null, "slope_cm-1_per_GPa": null, "kinetic_energy_and_motion": "Cr 96%"}, {"frequency_cm-1": 277, "symmetry": "Eg", "allowed_in": "Raman", "gruneisen_parameter": null, "slope_cm-1_per_GPa": null, "kinetic_energy_and_motion": "Cr 93%"}, {"frequency_cm-1": 288, "symmetry": "B2g", "allowed_in": "Raman", "gruneisen_parameter": null, "slope_cm-1_per_GPa": null, "kinetic_energy_and_motion": "Cr 100%"}, {"frequency_cm-1": 298, "symmetry": "A1g", "allowed_in": "Raman", "gruneisen_parameter": null, "slope_cm-1_per_GPa": null, "kinetic_energy_and_motion": "Cr 100%"}, {"frequency_cm-1": 331, "symmetry": "B1u", "allowed_in": "neither Raman nor infrared", "gruneisen_parameter": null, "slope_cm-1_per_GPa": null, "kinetic_energy_and_motion": "Cr 100%"}, {"frequency_cm-1": 362, "symmetry": "B1g", "allowed_in": "Raman", "gruneisen_parameter": null, "slope_cm-1_per_GPa": null, "kinetic_energy_and_motion": "Cr 100%"}, {"frequency_cm-1": 501, "symmetry": "A2g", "allowed_in": "neither Raman nor infrared", "gruneisen_parameter": null, "slope_cm-1_per_GPa": null, "kinetic_energy_and_motion": "Cr 52%, B 48%; stretches Cr–B"}, {"frequency_cm-1": 512, "symmetry": "A2u", "allowed_in": "infrared", "gruneisen_parameter": null, "slope_cm-1_per_GPa": null, "kinetic_energy_and_motion": "B 91%; stretches Cr–B"}, {"frequency_cm-1": 652, "symmetry": "Eg", "allowed_in": "Raman", "gruneisen_parameter": null, "slope_cm-1_per_GPa": null, "kinetic_energy_and_motion": "B 93%; stretches Cr–B"}, {"frequency_cm-1": 672, "symmetry": "Eu", "allowed_in": "infrared", "gruneisen_parameter": null, "slope_cm-1_per_GPa": null, "kinetic_energy_and_motion": "B 86%; stretches Cr–B"}], "bulk_modulus_GPa": 313, "percent_change_of_axes_for_1_percent_of_volume": {"a": 0.33, "c": 0.34}}, "structure": {"cell": {"a": 5.108, "c": 4.245}, "sites": [["Cr", "8h", 0.166, 0.666, 0], ["B", "4a", 0, 0, 0.25]], "relaxed_in": "r²SCAN", "starting_structure": "a measured one from the Crystallography Open Database"}, "ground_state": {"method": "r²SCAN", "program": "dft", "energy_above_hull_meV_per_atom": 66, "magnetic_order": "none"}, "notes_on_the_results": {"notes": ["If it's really a metal, free electrons largely hide the infrared lines.", "An imaginary frequency means that in r²SCAN the crystal would distort along that vibration. Moving the atoms along the vibration at 62i cm⁻¹ would lower the space group to I4/m.", "No shift counts as a value, since the structure is unstable as calculated.", "Its harmonic spectrum, by frozen waves, has a mode of 58i cm⁻¹ at Γ, so the crystal may distort at 0 K, and all of this is for the undistorted structure.", "The remaining notes are on the crystal's structure and ground state.", "Another structure of this formula, one from the Materials Project in space group Fddd, lies 7 meV per atom below the crystal."]}, "run_times": {"this_property": ["r²SCAN relaxation in a fixed cell, 5 runs (6 atoms, 12×12×12 k-mesh): from 3 s (1 step) to 9 s (3 steps) on 16 vCPUs (AMD EPYC), summing to 33 s.", "r²SCAN DFPT Γ-point phonons with their ground state, 3 runs (6 atoms, 12×12×12 k-mesh): 2.3 to 3.4 min each on 16 vCPUs (AMD EPYC), summing to 8.7 min.", "Together these used 2.5 vCPU-hours."]}}